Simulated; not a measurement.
{"formula": "Ti5VS10", "space_group": "P-1", "property": "relaxed structure and formation energy", "method": {"name": "r²SCAN", "program": "dft", "known_error": "On magnetic metals in our tests, it missed measured formation enthalpies by 0.08 eV per atom and volumes by 2% on average. Its competing phases and elements may have used one too. Put on one zero, their energies agreed within 0.13 meV per atom in nine of ten, but about one magnetic run in fifty ended in another state."}, "notes": ["A learned potential took the relaxation's first steps, and DFT finished it. No distortion of lower symmetry was looked for, except any that an order of spins or orbitals brings, so the crystal may be unstable against one.", "The hull is built from a list of measured and predicted phases of these elements, in the same method. Most of those were relaxed by a learned potential and then loosely by DFT, which in a few left the potential's cell as it was.", "In our tests the cohesive energies of 22 transition metals missed by 0.4 eV per atom on average, and a compound carries its elements' errors in proportion.", "The states at the Fermi level are averaged over about 0.1 eV.", "A label such as Ti1 counts that element's sites, in the structure's order.", "The formation energy is relative to ω-Ti (lower in r²SCAN than its usual form), bcc V and orthorhombic S₈.", "Our list of phases has no other structure of this formula, so none was compared.", "Without a U, r²SCAN can turn an insulating sulfide or selenide with moments into a metal, as r²SCAN did GaV₄S₈ in our tests, though most such metals had no gap in HSE06 either.", "r²SCAN can give a metal moments that are too large, or that the real one lacks, and can choose the wrong order."], "values": {"formation_energy_eV_per_atom": -1.543, "energy_above_hull_meV_per_atom": 2, "cohesive_energy_eV_per_atom": 5.15, "band_gap_eV": 0.0, "states_at_fermi_level_per_eV_per_atom": 0.34, "unenhanced_sommerfeld_coefficient_mJ_per_K2_per_mol_of_atoms": 0.81, "density_g_per_cm3": 3.43, "volume_Å3_per_atom": 18.51, "magnetic_order": "antiferromagnetic", "kind_of_order_is_decided_in_this_method": true, "net_moment_μB_per_formula_unit": 0.0, "dimensions_of_bonding": 3, "is_polar": false, "nearest_neighbours_Å": {"Ti–S": 2.38, "V–S": 2.45}, "neighbours": {"Ti1 and Ti2": "6 S at 2.41 to 2.47 Å [TiS₆ octahedron]", "Ti3": "6 S at 2.38 to 2.52 Å and 1 V at 3.02 Å [TiS₆ octahedron, angles 85 to 93°]", "V": "6 S (2 at 2.45 and 4 at 2.46 Å) and 2 Ti at 3.02 Å [VS₆ octahedron, angles 87 to 93°]", "S1 and S4": "3 Ti at 2.38 to 2.43 Å", "S2, S3 and S5": "3 Ti at 2.43 to 2.52 Å and 1 V at 2.45 to 2.46 Å"}, "shortest_distances_of_other_pairs_Å": {"Ti–Ti": 3.38}, "lowest_mixture_of_other_formulas": [{"formula": "Ti4VS8", "space_group": "C2/m", "share_of_atoms": 0.812, "formation_energy_eV_per_atom": -1.557, "structure_is_by_analogy": true}, {"formula": "TiS2", "space_group": "P-3m1", "share_of_atoms": 0.188, "formation_energy_eV_per_atom": -1.498, "structure_is_from": "the Materials Project"}], "energy_above_that_mixture_meV_per_atom": 2}, "structure": {"cell": {"a": 5.916, "b": 6.787, "c": 8.314, "alpha": 107.07, "beta": 110.89, "gamma": 89.96}, "sites": [["Ti", "1a", 0, 0, 0], ["Ti", "2i", 0.1977, 0.3991, 0.4021], ["Ti", "2i", 0.3937, 0.8066, 0.7897], ["V", "1e", 0.5, 0.5, 0], ["S", "2i", 0.0829, 0.7449, 0.4982], ["S", "2i", 0.1201, 0.6556, 0.8983], ["S", "2i", 0.2868, 0.1514, 0.9024], ["S", "2i", 0.3106, 0.055, 0.2963], ["S", "2i", 0.4845, 0.5441, 0.3001]], "relaxed_in": "r²SCAN", "before_relaxation": {"source": "a guess, made by putting other elements into another crystal's structure, and relaxing or resizing it with learned potentials", "space_group": "P-1", "cell": {"a": 5.91, "b": 6.762, "c": 8.285, "alpha": 107.13, "beta": 110.83, "gamma": 90.07}, "sites": [["Ti", "1a", 0, 0, 0], ["Ti", "2i", 0.1917, 0.3986, 0.4], ["Ti", "2i", 0.4014, 0.8043, 0.7917], ["V", "1e", 0.5, 0.5, 0], ["S", "2i", 0.0826, 0.7461, 0.4986], ["S", "2i", 0.1203, 0.6548, 0.8994], ["S", "2i", 0.2857, 0.1509, 0.9027], ["S", "2i", 0.3101, 0.0538, 0.2982], ["S", "2i", 0.4841, 0.5461, 0.302]]}}, "notes_on_the_results": {"notes": ["Through its 6 S, Ti1 shares edges with 6 Ti, and corners with 4 V. Through its 6 S, Ti2 shares edges with 6 Ti, and corners with 3 V. Through its 6 S, Ti3 shares a face with 1 V, edges with 6 Ti, and a corner with 1 V. Through its 6 S, V shares faces with 2 Ti, and corners with 12 Ti.", "The relaxed crystal is itself among the listed phases, one built by analogy with a form of CuTi₅S₁₀."]}, "run_times": {"relaxation_and_ground_state": ["The learned potential PET-OMat, first guess at the structure, which DFT may not use (16 atoms): 11 s on 4 vCPUs (AMD EPYC).", "r²SCAN single point, 18 runs: from 11 s (16 atoms, 180 k-points, light settings) to 2.3 min (32 atoms, 384 k-points, spin-polarised) on 16 vCPUs (AMD EPYC), summing to 14 min.", "r²SCAN relaxation, 2 runs (spin-polarised): 39 s (16 atoms, 180 k-points, 6 steps) and 2.4 min (32 atoms, 64 k-points, 9 steps) on 16 vCPUs (AMD EPYC).", "r²SCAN single point with band energies (32 atoms, 384 k-points, bands at 245 k-points, spin-polarised): 3.6 min on 16 vCPUs (AMD EPYC).", "Together these used 5.4 vCPU-hours."]}}